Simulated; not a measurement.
{"formula": "Pr5Ru2O12", "space_group": "C2/m", "property": "relaxed structure and formation energy", "method": {"name": "r²SCAN", "program": "our DFT code", "known_error": "On compounds of trivalent lanthanides with 4f in the core in our tests, it missed measured volumes by 1.5% and five formation enthalpies by 0.1 eV per atom on average. Its competing phases and elements may have used any of our builds. Put on one zero, their energies agreed within 0.13 meV per atom in nine of ten, but about one magnetic run in fifty ended in another state."}, "notes": ["A learned potential took the relaxation's first steps, and DFT finished it. No distortion of lower symmetry was looked for, except any that an order of spins or orbitals brings, so the crystal may be unstable against one.", "The hull is built from a list of measured and predicted phases of these elements, in the same method. Most of those were relaxed by a learned potential and then loosely by DFT, which in a few left the potential's cell as it was.", "A label such as Pr1 counts that element's sites, in the structure's order.", "The formation energy is relative to double hcp Pr, hcp Ru and O₂ molecules.", "Our list of phases has no other structure of this formula, so none was compared.", "Pr is calculated as trivalent, with its 4f electrons held in the core, so their moment and levels are left out. Its PAW file is pslibrary's, regenerated with an added f projector that was set by agreement with VASP.", "Holding 4f in the core leaves false steps in formation energy from one lanthanide to the next. In our tests against measurement, and relative to La₂O₃, the sesquioxides in plain r²SCAN are bound too weakly by 0.4 eV for each Pr, 0.25 for Nd and 0.1 for Sm, and too strongly by up to 0.1 for Tb to Er and 0.2 for Tm. Gd's and Lu's, with 4f in the valence, are 0.15 and 0.2 too weak on that scale. The steps are smaller in alloys. The energy above the hull mostly cancels these steps. A frozen 4f shell overstates the lanthanides' contraction. In our r²SCAN tests against measured cells, insulators' volumes were typically 2% too large with Pr or Nd and 1 to 2% too small with Dy to Tm, against 0.5% too large with Y, La or Lu. Pr's filled 4f level can really lie above the anions' bands, and narrow the gap greatly. Pr₂O₃'s measured optical gap is 3.9 eV (quoted by Boust et al., arXiv:2110.00400), while in our test HSE06 gave 5.3 with Pr's 4f shell frozen.", "Its gap is called direct or indirect in the zone of the magnetic cell, which is twice as large as the crystal's primitive cell and folds its bands.", "The calculation leaves out spin–orbit coupling, which is strong on Ru, and can change or remove the moments, and with them the order and any gap.", "r²SCAN can choose the wrong magnetic order, or give one to a crystal that really has none."], "caution": "Some of these results are doubtful; see the notes after them.", "values": {"formation_energy_eV_per_atom": -2.84, "energy_above_hull_meV_per_atom": 0, "band_gap_eV": 1.22, "gap_is_direct": true, "least_direct_gap_eV": 1.22, "density_g_per_cm3": 6.44, "volume_Å3_per_atom": 14.9, "magnetic_order_without_4f_moments": "antiferromagnetic", "kind_of_order_is_decided_in_this_method": true, "net_moment_without_4f_moments_μB_per_formula_unit": 0.0, "dimensions_of_bonding": 3, "is_polar": false, "nearest_neighbours_Å": {"Ru–O": 1.94, "Pr–O": 2.4}, "neighbours": {"Pr1": "6 O (4 at 2.42 and 2 at 2.45 Å) [PrO₆ octahedron, angles 77 to 103°]", "Pr2 and Pr3": "7 O at 2.40 to 2.53 Å", "Ru": "6 O (2 at 1.94, 2 at 1.99 and 2 at 2.04 Å) [RuO₆ octahedron, angles 78 to 96°]", "O1": "2 Ru at 1.99 Å (90° apart) and 1 Pr at 2.45 Å", "O2": "2 Ru at 2.04 Å (102° apart) and 2 Pr at 2.46 and 2.48 Å", "O3": "4 Pr (2 at 2.40, 1 at 2.42 and 1 at 2.43 Å)", "O4": "1 Ru at 1.94 Å and 3 Pr (1 at 2.40, 1 at 2.52 and 1 at 2.53 Å)"}, "shortest_distances_of_other_pairs_Å": {"Ru–Ru": 2.82, "Pr–Ru": 3.48, "Pr–Pr": 3.68}, "lowest_mixture_of_other_formulas": [{"formula": "Pr3RuO7", "space_group": "Pnma", "share_of_atoms": 0.91, "formation_energy_eV_per_atom": -2.876, "structure_is_by_analogy": true}, {"formula": "Pr2Ru2O7", "space_group": "Fd-3m", "share_of_atoms": 0.083, "formation_energy_eV_per_atom": -2.308, "structure_is_from": "the Materials Project"}, {"formula": "Ru", "share_of_atoms": 0.007}], "energy_above_that_mixture_meV_per_atom": -33}, "structure": {"cell": {"a": 12.854, "b": 5.998, "c": 7.697, "beta": 107.4}, "sites": [["Pr", "2a", 0, 0, 0], ["Pr", "4i", 0.3068, 0, 0.1434], ["Pr", "4i", 0.3087, 0, 0.6664], ["Ru", "4h", 0, 0.2353, 0.5], ["O", "4i", 0.0009, 0, 0.6824], ["O", "4i", 0.5, 0, 0.3328], ["O", "8j", 0.1547, 0.2506, 0.0778], ["O", "8j", 0.1576, 0.2543, 0.5775]], "relaxed_in": "r²SCAN", "before_relaxation": {"source": "a calculated one from the Materials Project", "space_group": "C2/m", "cell": {"a": 12.836, "b": 5.983, "c": 7.699, "beta": 107.46}, "sites": [["Pr", "2a", 0, 0, 0], ["Pr", "4i", 0.3069, 0, 0.1429], ["Pr", "4i", 0.3091, 0, 0.6672], ["Ru", "4h", 0, 0.2352, 0.5], ["O", "4i", 0.0009, 0, 0.6836], ["O", "4i", 0.4999, 0, 0.3306], ["O", "8j", 0.1548, 0.2506, 0.0777], ["O", "8j", 0.1579, 0.2547, 0.5778]]}}, "notes_on_the_results": {"notes": ["Through its 6 O, Pr1 shares edges with 2 Pr, and corners with 8 Pr (Pr–O–Pr 122°) and 4 Ru. Through its 7 O, Pr2 shares edges with 7 Pr and 2 Ru, and corners with 3 Pr. Through its 7 O, Pr3 shares edges with 6 Pr and 2 Ru, and corners with 3 Pr and 2 Ru. Through its 6 O, Ru shares edges with 4 Pr and 2 Ru, and corners with 4 Pr.", "The Pr₃RuO₇ in the mixture lies 2 meV per atom below a measured form, which is in space group Cmcm (COD 1522185).", "Without a U, the gap in r²SCAN of a compound with moments on an open d shell can be several times too narrow."]}, "run_times": {"relaxation_and_ground_state": ["The learned potential PET-OMat, first guess at the structure, which DFT may not use (19 atoms): 8 s on 4 vCPUs (AMD EPYC).", "Our DFT code, r²SCAN single point, 5 runs (19 atoms): from 14 s (48 k-points, light settings) to 28 s (48 k-points, spin-polarised, light settings) on 4 vCPUs (AMD EPYC), summing to 96 s.", "Our DFT code, r²SCAN single point, 16 runs (spin-polarised): from 12 s (38 atoms, 25 k-points, light settings) to 64 s (38 atoms, 120 k-points) on 16 vCPUs, summing to 7.0 min.", "Our DFT code, r²SCAN relaxation, 3 runs (spin-polarised): from 20 s (19 atoms, 72 k-points, 6 steps) to 45 s (19 atoms, 135 k-points, 6 steps) on 16 vCPUs (AMD EPYC), summing to 91 s.", "Our DFT code, r²SCAN single point (38 atoms, 25 k-points, spin-polarised, light settings): 22 s on 16 vCPUs (AMD EPYC).", "Our DFT code, r²SCAN single point with band energies, 3 runs (38 atoms, 120 k-points, spin-polarised): from 75 s (bands at 15 k-points) to 1.8 min (bands at 85 k-points) on 16 vCPUs (AMD EPYC), summing to 4.7 min.", "Together these used 3.7 vCPU-hours."]}}